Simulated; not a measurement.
{"property": "adsorption energy", "adsorbate": "butanal", "adsorbate_name": "butanal", "adsorbate_formula": "C4H8O", "surface": "W(110), with half a layer of O in threefold hollows (2×1)", "series": ["Adsorption of aldehydes and ketones on W(110), with half a layer of O in threefold hollows (2×1), changing the groups on the carbonyl", "Adsorption of butanal on metals with adsorbed O, changing the metal, with its usual cover of O"], "definition": "The energy of the slab with one adsorbate, less those of the relaxed clean slab and the free adsorbate, so that a negative one means binding. It has no zero-point, thermal or spin–orbit term.", "method": "Plane-wave PAW DFT, with a dipole correction and Gaussian smearing of 0.2 eV, extrapolated to none. r²SCAN+rVV10 relaxed the slabs at a cutoff of 570 eV with a Γ-centred 3×3 mesh. rev-vdW-DF2 and vdW-DF2 each relaxed the lowest structure and its references again, with no search of its own (so a looser form may be lower in it) and with the slab scaled to its own lattice, at 510 eV (570 for vdW-DF2). The free adsorbate is in a box, at Γ with 0.01 eV of smearing, relaxed from a conformer that the learned potential OrbMol chose. The DFT code's cutoffs are the middle of a smooth edge, and its single points have its search for lower electronic states. The slab's runs have no spin.", "slab": "The slab was cut from the bulk crystal, with 4 atomic layers. The lowest 2 are held at the bulk's places. Its cell has 64 W and 8 O, and one adsorbate on one side, which is 0.88 per nm².", "search": "The learned potential PET-MAD with D3 and another learned potential proposed poses from 240 starts and 48 further moves. DFT took a few steps in 10 trials, and went on to relax 5. The search was for the whole molecule, and didn't look for its reactions, whose products may lie much lower. Starts were put in contact, so a barrier may lie between the gas and a structure here.", "known_errors": "This sort of face wasn't checked against measurements. On others r²SCAN+rVV10 mostly bound small adsorbates too strongly, with mean errors of 23% for atoms, radicals and CO on bare metals, 31% for other molecules there and 41% on bare conducting compounds. Against the RPA on its own structures, on Cu, Ru, Mo and TiN, r²SCAN+rVV10 bound molecules more strongly by 0.42 eV on average (44%, in 38 cases), and atoms and radicals by 0.45 eV (12%, in 17). rev-vdW-DF2 did so by 21% and 13%. In 70 random cases, two searches that were at least as thorough as this one differed by over 0.05 eV in five (by up to 1.2 eV, or about 50%), and in a sixth only one of them found a minimum with the molecule whole. So a lower structure is missed in a few per cent or more. In 25 cases, 1.3 to 2 times the area moved the energy by 0.02 eV on average (1%), and 0.19 at most. On ten metallic faces two more held layers moved CO's and O's energies by 0.06 eV on average (2%), and by 0.13 at most.", "adsorption_energy_eV": {"r²SCAN+rVV10": -1.87, "rev-vdW-DF2": -1.64, "vdW-DF2": -1.01}, "agreement": "The 3 functionals agree on the sign. They span 0.86 eV, or 46% of r²SCAN+rVV10's value.", "log10_of_the_desorption_rate_per_s": {"about": "Only an estimate, which takes the binding energy for the barrier. Its prefactor of 1e16 per second is assumed, and could be off by two or three powers of ten. Each 0.1 eV of error in the energy is about another, and r²SCAN+rVV10 mostly binds too strongly, so the true rate is probably higher, and may lie outside the range. A reaction may come first.", "150 °C": {"r²SCAN+rVV10": -6, "range_over_the_functionals": [-6, 4]}, "300 °C": {"r²SCAN+rVV10": 0, "range_over_the_functionals": [0, 7]}}, "in_r²SCAN+rVV10": {"geometry": {"about": "A bond here is a distance within 0.4 Å of the sum of two covalent radii, or 0.3 Å with H.", "binding": "Its O is bonded to 2 W of the surface; 1 of its C is bonded to 1 W of the surface.", "bonds_to_the_surface": {"adsorbate O (which had bonds to 1 C) to surface W (which had 1 O among its neighbours)": {"ang": [2.06], "bond_index_ICOBI": [0.49]}, "adsorbate C (which had bonds to 1 C, 1 H and 1 O) to surface W (which had 1 O among its neighbours)": {"ang": [2.24], "bond_index_ICOBI": [0.59]}, "adsorbate O (which had bonds to 1 C) to surface W (which had 2 O among its neighbours)": {"ang": [2.15], "bond_index_ICOBI": [0.38]}}, "height_of_its_lowest_O_over_the_outermost_O_ang": 0.48, "its_most_changed_bonds_free_and_adsorbed_ang": {"C–O": [[1.204, 1.456]], "C–H": [[1.115, 1.097], [1.093, 1.101], [1.099, 1.091], [1.093, 1.095]], "C–C": [[1.499, 1.513], [1.518, 1.526], [1.522, 1.521]]}, "angles_free_and_adsorbed_deg": {"at its bonded C": [[114.9, 120.4, 124.7], [105.1, 107.8, 113.7]]}, "largest_move_in_the_slab_but_for_H_ang": {"O": 0.17}, "shortest_distance_to_its_periodic_images_ang": 6.96}, "parts_of_the_energy_eV": {"straining_the_slab": 0.29, "straining_the_adsorbate": 2.71, "joining_the_two_in_those_shapes": -4.87}, "rVV10's_term_within_the_whole_eV": -0.51, "bader_charges_e": {"net_on_the_adsorbate's_atoms": -0.83, "at_its_closest_bonds_before_and_after": {"adsorbate C (which had bonds to 1 C, 1 H and 1 O)": [1.07, 0.12], "surface W (which had 1 O among its neighbours)": [0.38, 0.74], "adsorbate O (which had bonds to 1 C)": [-1.17, -1.1], "surface W (which had 2 O among its neighbours)": [0.64, 0.91]}}, "dipole_of_the_free_adsorbate_debye": 2.65, "work_function_clean_and_covered_eV": [5.13, 4.88], "d_band_centre_of_the_clean_site_from_the_fermi_level_eV": {"W": -0.18}, "other_relaxed_structures": [{"binding": "Its O is bonded to 2 W of the surface; 1 of its C is bonded to 1 W of the surface.", "closest_bonds": ["adsorbate O (which had bonds to 1 C) to surface W (which had 1 O among its neighbours), 2.08 Å", "adsorbate O (which had bonds to 1 C) to surface W (which had 2 O among its neighbours), 2.13 Å"], "energy_from_the_same_zero_eV": -1.84}, {"binding": "Its O is bonded to 2 W of the surface; 1 of its C is bonded to 1 O of the surface. Within the slab 1 W–O bond opened.", "closest_bonds": ["adsorbate O (which had bonds to 1 C) to surface W (which had 1 O among its neighbours), 2.09 Å", "adsorbate O (which had bonds to 1 C) to surface W (which had 1 O among its neighbours), 2.17 Å"], "energy_from_the_same_zero_eV": -1.22}], "structure": {"about": "In Å, from the slab's nearest atom, with z along the outward normal.", "cell_ang": [[10.951, 0.0, 0.0], [-3.65, 10.325, 0.0], [0.0, 0.0, 29.0]], "adsorbate": ["C -2.93 3.92 4.71", "C -2.02 3.56 3.55", "C -2.15 2.10 3.14", "C -1.20 1.75 2.01", "O -1.26 0.36 1.59", "H -2.84 4.97 4.98", "H -2.69 3.32 5.59", "H -3.98 3.73 4.46", "H -2.28 4.19 2.68", "H -0.98 3.79 3.78", "H -3.19 1.87 2.88", "H -1.90 1.46 4.00", "H -0.17 1.89 2.39"], "nearest_atoms_of_the_slab": ["W 0.00 0.00 0.00", "W -2.64 -0.04 0.00", "O -4.07 0.92 1.10", "W -0.93 2.70 0.01", "O 0.65 3.60 1.15", "O 1.47 0.92 1.13", "O -3.13 -1.74 1.12", "W -1.80 5.21 -0.08", "O -4.95 3.49 1.10", "W -3.55 2.57 -0.04", "O -0.39 6.09 1.09", "W 1.94 2.57 -0.04", "W -1.72 -2.62 -0.04", "W -4.43 5.14 -0.04"]}}, "as_the_other_functionals_relaxed_it": {"rev-vdW-DF2": {"lattice_longer_by_percent": 0.3, "bond_from_its_O_to_W_ang": 2.07}, "vdW-DF2": {"lattice_longer_by_percent": 2.7, "bond_from_its_O_to_W_ang": 2.1}}, "orbital_levels_from_the_vacuum_eV": {"about": "An empty level within 1.2 eV of the vacuum is left out.", "r²SCAN+rVV10": {"free_adsorbate": {"highest_filled": -6.1, "lowest_empty": -1.57}}}, "runs_below": "They are those on the slab with its adsorbate, and any that ran out of memory. The references' had like inputs, and are left out with their warnings. The first steps were stopped after six on purpose, which the DFT code can call a failure.", "run_times": ["relaxations with a learned potential, and not DFT (85 atoms): 31 s on one shared H100.", "search for poses with the learned potential PET-MAD-S 1.6.0 and D3 (85 atoms): 640 s on 16 vCPUs (Intel Xeon).", "r²SCAN+rVV10 first steps from several poses in the DFT code, 3 runs (85 atoms): 829 to 5,824 s each on 8 vCPUs (AMD EPYC, Intel Xeon).", "r²SCAN+rVV10 relaxation, 5 runs (85 atoms): 400 to 1,214 s each on 8 vCPUs (AMD EPYC, Intel Xeon).", "r²SCAN+rVV10 single point, 4 runs (85 atoms): 333 to 869 s each on 16 vCPUs (AMD EPYC, Intel Xeon).", "run in the DFT code that needed more memory, 2 runs: 555 to 581 s each on 8 vCPUs (Intel Xeon).", "rev-vdW-DF2 relaxation (85 atoms): 772 s on 8 vCPUs (Intel Xeon).", "rev-vdW-DF2 single point (85 atoms): 73 s on 16 vCPUs (AMD EPYC).", "vdW-DF2 relaxation (85 atoms): 918 s on 16 vCPUs (Intel Xeon).", "vdW-DF2 single point (85 atoms): 256 s on 16 vCPUs (Intel Xeon)."]}